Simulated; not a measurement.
{"material": "amorphous Al₀.₅Ta₀.₅O₁.₇₁N₀.₁₉ on monolayer MoSe₂", "family": "amorphous insulators on monolayer channels", "design": {"channel": "MoSe2", "host": "Ta", "guest": "Al", "share": 0.5, "nitrogen": 0.1}, "what": "one periodic stack of amorphous Al₀.₅Ta₀.₅O₁.₇₁N₀.₁₉ and monolayer MoSe₂, with two interfaces", "formula": "Al22Mo12Ta22H8N8O80Se24", "method": "A stack is periodic, with one perfect trigonal prismatic sheet of 12 formula units between the two faces of a film of the insulator. The film was melted and quenched alone by the learned potential PET-MAD, with every mass set to 25 u, and four hydrogens on each face, which extra anions balance (two H₂O in an oxide). Restraints kept it within 21 Å, the anions apart, and each hydrogen on an anion near its face. That potential, with D3's dispersion, laid the sheet on the film and set the stack's height. Then r²SCAN+rVV10 relaxed its atoms for up to about eight steps at Γ, and r²SCAN at one other k-point lined up the sheet and the film's middle by the potentials at their atoms. The insulator's edges are medians over 6 cells of the glass alone, which PET-MAD quenched and r²SCAN relaxed. They are from PBE0 with 1/ε∞ of exact exchange, in one snapshot of PET-MAD's zero-point and 300 K vibrations. The sheet is cut from the 2H crystal, as r²SCAN+rVV10 relaxes that. Its edges are the free sheet's in HSE06, each moved as spin–orbit coupling moves r²SCAN's. The code is our DFT code, but for the crystal, the spin–orbit shifts and the glass's ε∞, which are VASP's.", "check_against_measurements": {"summary": "This method failed its check, against 20 barriers for holes by photoemission on MoS₂ and WS₂ of one or more layers. A change of insulator was 1.31 eV off (root mean square), where 0.5 was allowed and predicting no change gives 1.28. The values were 1.0 eV off, and the worst, one each of TiO₂ and ZnO, 2.5 eV. Three changes of channel on silica were 0.95 eV off, against 0.57. Six conduction edges by internal photoemission were from 0.4 eV too low to 1.4 eV too high. These figures are from before hydrogen was tethered to the anions in the melt. The channel's gap, which the barrier for electrons subtracts, is unchecked, as are the density, the permittivity and the bonds.", "properties": {}}, "caveats": ["The barriers rest on the dipoles of the film's faces, which the potential and the assumed amount of hydrogen set, and the standard errors leave that out. The potential feels no long-range field, and nothing keeps a film unpolarised. So a stack's barriers are for the film's middle, between faces whose own can differ by 2 eV. An insulator that is grown on a sheet may meet it quite differently, and its screening of the sheet's gap isn't included.", "A stack has a gap if r²SCAN gives it over 0.3 eV at its one k-point. The others are averaged in, and the mean is unsound if they are the majority.", "By our own rule, a cell is partly crystallised if its cations' strongest Bragg peak is over half a perfect crystal's. Glassy ones have 0.15 to 0.4 of it, and some lie between.", "The hybrid's gaps of these glasses can miss those of real films by about 2 eV either way. Silica's is 9.9 eV against a measured 8.9 (Afanas'ev and Stesmans, 2000).", "The quick quench leaves defects in some films, such as molecules of water, or silicon with under four anions."], "this_stack": {"electron_barrier_ev": 1.156, "hole_barrier_ev": 2.389, "r2scan_gap_at_one_k_point_ev": 1.897}, "mean_of_all_stacks": {"electron_barrier_ev": 0.963, "hole_barrier_ev": 2.58, "percent_with_a_gap": 100.0}, "partly_crystallised": false, "strongest_bragg_peak_of_the_cations": 0.22, "closest_pair_across_without_hydrogen": {"atoms": "Se–O", "angstrom": 3.08}, "hydrogens_on_no_anion": 0, "oxygens_with_two_or_more_hydrogens": 1, "quench_ps": 14.4, "structure_from_learned_potential": {"lattice_angstrom": [[11.46, 0.0, 0.0], [-5.73, 9.924, 0.0], [0.0, 0.0, 26.46]], "sites_fractional": [["Mo", 0.1509, 0.6609, 0.0584], ["Se", 0.8188, 0.3283, 0.9958], ["Se", 0.8163, 0.328, 0.1209], ["Mo", 0.3157, 0.9926, 0.0572], ["Se", 0.9852, 0.6619, 0.9954], ["Se", 0.9841, 0.6619, 0.1206], ["Mo", 0.1517, 0.1611, 0.0586], ["Se", 0.8177, 0.8286, 0.9956], ["Se", 0.8182, 0.8286, 0.121], ["Mo", 0.3167, 0.4933, 0.0602], ["Se", 0.985, 0.1618, 0.9963], ["Se", 0.9844, 0.161, 0.1212], ["Mo", 0.4835, 0.8272, 0.0587], ["Se", 0.1518, 0.4936, 0.9966], ["Se", 0.1496, 0.4948, 0.1218], ["Mo", 0.4832, 0.3271, 0.0579], ["Se", 0.1501, 0.9949, 0.995], ["Se", 0.151, 0.9938, 0.1206], ["Mo", 0.6512, 0.6625, 0.0583], ["Se", 0.317, 0.3292, 0.9965], ["Se", 0.3186, 0.3263, 0.1219], ["Mo", 0.818, 0.9949, 0.0587], ["Se", 0.481, 0.6576, 0.9974], ["Se", 0.4855, 0.6626, 0.1218], ["Mo", 0.6507, 0.161, 0.058], ["Se", 0.3174, 0.8256, 0.9953], ["Se", 0.3167, 0.8278, 0.1206], ["Mo", 0.8185, 0.4953, 0.0579], ["Se", 0.4841, 0.1611, 0.9953], ["Se", 0.4819, 0.158, 0.1191], ["Mo", 0.9848, 0.8286, 0.058], ["Se", 0.6507, 0.4949, 0.9955], ["Se", 0.6515, 0.4961, 0.1194], ["Mo", 0.9847, 0.3281, 0.059], ["Se", 0.6507, 0.9939, 0.996], ["Se", 0.6504, 0.9951, 0.121], ["Al", 0.6538, 0.5865, 0.6054], ["O", 0.4114, 0.8383, 0.409], ["N", 0.7594, 0.6601, 0.6651], ["Ta", 0.513, 0.3014, 0.5441], ["O", 0.6003, 0.9567, 0.5546], ["Ta", 0.102, 0.827, 0.6086], ["Al", 0.0202, 0.1168, 0.3694], ["O", 0.7977, 0.4467, 0.6329], ["N", 0.3458, 0.2313, 0.888], ["O", 0.2336, 0.4348, 0.547], ["O", 0.0665, 0.9755, 0.3622], ["O", 0.0242, 0.9803, 0.661], ["Al", 0.658, 0.1168, 0.5312], ["O", 0.9226, 0.6773, 0.5649], ["O", 0.3173, 0.5365, 0.3248], ["Ta", 0.4836, 0.2295, 0.3624], ["O", 0.5417, 0.1702, 0.5149], ["O", 0.0313, 0.5609, 0.5087], ["O", 0.3964, 0.3337, 0.3759], ["N", 0.8355, 0.456, 0.741], ["Al", 0.0506, 0.3966, 0.3759], ["O", 0.0676, 0.1723, 0.5314], ["O", 0.9668, 0.2742, 0.7466], ["N", 0.1176, 0.2282, 0.6311], ["O", 0.4596, 0.6121, 0.4116], ["O", 0.5512, 0.7897, 0.8953], ["O", 0.1846, 0.5731, 0.3974], ["O", 0.1288, 0.297, 0.3613], ["Al", 0.2316, 0.7017, 0.7912], ["Ta", 0.8923, 0.81, 0.701], ["O", 0.8216, 0.0073, 0.614], ["O", 0.7915, 0.3993, 0.4871], ["Al", 0.7665, 0.5095, 0.6879], ["O", 0.8365, 0.9459, 0.5218], ["O", 0.6602, 0.7481, 0.3408], ["O", 0.9346, 0.8116, 0.4713], ["Ta", 0.5634, 0.798, 0.3864], ["O", 0.2011, 0.0941, 0.4674], ["O", 0.7643, 0.2596, 0.5698], ["O", 0.8723, 0.0483, 0.8173], ["O", 0.2224, 0.6202, 0.7326], ["O", 0.4464, 0.9554, 0.2372], ["O", 0.0748, 0.6375, 0.8169], ["O", 0.2837, 0.6806, 0.4964], ["O", 0.2639, 0.7645, 0.3054], ["Ta", 0.4887, 0.9526, 0.7427], ["Al", 0.1479, 0.1425, 0.684], ["O", 0.7072, 0.7618, 0.8204], ["O", 0.4746, 0.5934, 0.7366], ["Al", 0.214, 0.6088, 0.3289], ["O", 0.1635, 0.2982, 0.8363], ["Ta", 0.5054, 0.6915, 0.8343], ["O", 0.7988, 0.5763, 0.8463], ["O", 0.9704, 0.058, 0.4304], ["O", 0.4492, 0.0509, 0.6978], ["O", 0.6885, 0.8917, 0.4337], ["O", 0.8082, 0.9051, 0.7255], ["Ta", 0.2841, 0.397, 0.6121], ["O", 0.3278, 0.2182, 0.6825], ["O", 0.0105, 0.4706, 0.5911], ["Ta", 0.1745, 0.5832, 0.552], ["Al", 0.8279, 0.0263, 0.4656], ["Al", 0.0097, 0.8453, 0.31], ["Ta", 0.0822, 0.9309, 0.4347], ["Ta", 0.995, 0.0691, 0.5923], ["O", 0.3853, 0.3361, 0.7799], ["Ta", 0.2412, 0.2686, 0.4991], ["O", 0.6974, 0.1802, 0.2625], ["O", 0.8794, 0.8438, 0.2758], ["Al", 0.7006, 0.2706, 0.6279], ["Al", 0.9105, 0.5316, 0.3308], ["O", 0.5958, 0.3341, 0.3134], ["O", 0.5765, 0.3186, 0.212], ["Ta", 0.3074, 0.9331, 0.2795], ["Ta", 0.3256, 0.4483, 0.3846], ["O", 0.4279, 0.3291, 0.4847], ["O", 0.8351, 0.4728, 0.2677], ["O", 0.7385, 0.2121, 0.682], ["Ta", 0.8686, 0.4807, 0.5547], ["O", 0.5962, 0.4077, 0.7071], ["O", 0.5735, 0.861, 0.7858], ["O", 0.1737, 0.8338, 0.4331], ["O", 0.2779, 0.4189, 0.6893], ["Al", 0.8495, 0.7429, 0.829], ["O", 0.0353, 0.762, 0.6714], ["Ta", 0.7651, 0.9014, 0.2979], ["Al", 0.8699, 0.7952, 0.5342], ["O", 0.4666, 0.8168, 0.6927], ["Al", 0.7443, 0.9073, 0.784], ["Al", 0.2495, 0.7271, 0.4384], ["O", 0.8514, 0.3391, 0.8231], ["O", 0.3395, 0.1249, 0.2404], ["N", 0.6662, 0.4673, 0.5578], ["O", 0.687, 0.9267, 0.241], ["O", 0.5278, 0.2234, 0.6147], ["O", 0.8918, 0.0651, 0.3257], ["O", 0.332, 0.8754, 0.779], ["O", 0.2548, 0.9937, 0.6202], ["Al", 0.7048, 0.8961, 0.5682], ["O", 0.6398, 0.1131, 0.7728], ["Al", 0.4952, 0.998, 0.3762], ["O", 0.3349, 0.666, 0.828], ["Ta", 0.7708, 0.2949, 0.4315], ["O", 0.9198, 0.2796, 0.41], ["O", 0.8178, 0.4276, 0.3808], ["O", 0.9647, 0.8619, 0.8695], ["Al", 0.6043, 0.0095, 0.2662], ["Al", 0.3911, 0.1192, 0.6532], ["O", 0.1349, 0.896, 0.2635], ["O", 0.4806, 0.4946, 0.6296], ["O", 0.0214, 0.9202, 0.5681], ["O", 0.9726, 0.6985, 0.3391], ["Al", 0.6785, 0.3158, 0.2603], ["O", 0.1074, 0.1267, 0.7484], ["O", 0.7047, 0.7366, 0.5687], ["Ta", 0.0293, 0.1913, 0.7913], ["N", 0.5836, 0.1749, 0.405], ["O", 0.7587, 0.1353, 0.4764], ["O", 0.3319, 0.2794, 0.5696], ["O", 0.906, 0.7458, 0.7651], ["O", 0.2929, 0.5818, 0.623], ["Al", 0.3388, 0.3453, 0.8432], ["Ta", 0.4384, 0.4081, 0.7178], ["O", 0.2304, 0.3756, 0.4481], ["N", 0.3808, 0.0465, 0.3393], ["N", 0.5893, 0.9408, 0.3351], ["Ta", 0.3539, 0.6261, 0.693], ["Ta", 0.7963, 0.2679, 0.7475], ["O", 0.1947, 0.7422, 0.5858], ["Ta", 0.8941, 0.5139, 0.8094], ["O", 0.0396, 0.4845, 0.3214], ["O", 0.4539, 0.5174, 0.8539], ["H", 0.9058, 0.4811, 0.2456], ["H", 0.4276, 0.1958, 0.2256], ["H", 0.5681, 0.3977, 0.2096], ["H", 0.2683, 0.1068, 0.2168], ["H", 0.9608, 0.9427, 0.8751], ["H", 0.2793, 0.1313, 0.8852], ["H", 0.6398, 0.8252, 0.9097], ["H", 0.4362, 0.2421, 0.8973]]}, "structure_after_r2scan": {"lattice_angstrom": [[11.46, 0.0, 0.0], [-5.73, 9.924, 0.0], [0.0, 0.0, 26.46]], "sites_fractional": [["Mo", 0.0921, 0.6476, 0.0577], ["Se", 0.7589, 0.314, 0.9947], ["Se", 0.7604, 0.3154, 0.1202], ["Mo", 0.2582, 0.98, 0.0573], ["Se", 0.926, 0.6474, 0.9945], ["Se", 0.925, 0.6475, 0.1204], ["Mo", 0.0921, 0.1477, 0.0575], ["Se", 0.7593, 0.8151, 0.9947], ["Se", 0.7586, 0.8141, 0.1201], ["Mo", 0.2581, 0.4803, 0.0584], ["Se", 0.9256, 0.1479, 0.9946], ["Se", 0.9255, 0.1476, 0.1205], ["Mo", 0.4254, 0.8146, 0.058], ["Se", 0.0926, 0.481, 0.9949], ["Se", 0.0914, 0.4808, 0.1208], ["Mo", 0.4247, 0.3137, 0.057], ["Se", 0.0922, 0.9812, 0.9945], ["Se", 0.0919, 0.9807, 0.1203], ["Mo", 0.5913, 0.6482, 0.057], ["Se", 0.2584, 0.3149, 0.9947], ["Se", 0.2588, 0.3131, 0.1206], ["Mo", 0.7589, 0.9814, 0.0577], ["Se", 0.4222, 0.646, 0.9954], ["Se", 0.426, 0.648, 0.1208], ["Mo", 0.5928, 0.1478, 0.0582], ["Se", 0.259, 0.8135, 0.9947], ["Se", 0.2584, 0.8144, 0.1207], ["Mo", 0.759, 0.4812, 0.0572], ["Se", 0.4262, 0.1467, 0.9951], ["Se", 0.4241, 0.1463, 0.1197], ["Mo", 0.9256, 0.814, 0.0574], ["Se", 0.5915, 0.4807, 0.994], ["Se", 0.5917, 0.4827, 0.1188], ["Mo", 0.9258, 0.3144, 0.0575], ["Se", 0.5917, 0.9815, 0.9951], ["Se", 0.593, 0.9813, 0.1209], ["Al", 0.6695, 0.5885, 0.6053], ["O", 0.4271, 0.8409, 0.4096], ["N", 0.7787, 0.6635, 0.6643], ["Ta", 0.5288, 0.3017, 0.5443], ["O", 0.617, 0.9586, 0.5539], ["Ta", 0.1187, 0.8297, 0.6089], ["Al", 0.0344, 0.1237, 0.3698], ["O", 0.8143, 0.4498, 0.6324], ["N", 0.3691, 0.239, 0.8879], ["O", 0.2494, 0.4349, 0.5463], ["O", 0.0812, 0.9821, 0.3615], ["O", 0.0402, 0.9813, 0.6604], ["Al", 0.6718, 0.1184, 0.531], ["O", 0.9393, 0.6792, 0.5649], ["O", 0.3334, 0.5451, 0.3249], ["Ta", 0.4937, 0.2303, 0.3656], ["O", 0.5518, 0.1666, 0.5152], ["O", 0.0443, 0.5611, 0.5087], ["O", 0.4097, 0.3404, 0.3759], ["N", 0.8492, 0.4573, 0.7407], ["Al", 0.0628, 0.4016, 0.3749], ["O", 0.0856, 0.1735, 0.5314], ["O", 0.9906, 0.2852, 0.7483], ["N", 0.1329, 0.2294, 0.6306], ["O", 0.4735, 0.6156, 0.4131], ["O", 0.5626, 0.7898, 0.8967], ["O", 0.1986, 0.5754, 0.3974], ["O", 0.1432, 0.3039, 0.3604], ["Al", 0.2484, 0.7019, 0.7896], ["Ta", 0.9096, 0.81, 0.7014], ["O", 0.8365, 0.0084, 0.6147], ["O", 0.8028, 0.399, 0.4873], ["Al", 0.782, 0.5105, 0.6879], ["O", 0.8553, 0.9512, 0.5226], ["O", 0.6776, 0.7547, 0.3417], ["O", 0.9493, 0.8151, 0.4706], ["Ta", 0.5799, 0.8004, 0.3877], ["O", 0.2179, 0.0958, 0.4663], ["O", 0.7774, 0.2617, 0.5697], ["O", 0.8781, 0.0598, 0.815], ["O", 0.2371, 0.6205, 0.7309], ["O", 0.4604, 0.9641, 0.2388], ["O", 0.0917, 0.6386, 0.8155], ["O", 0.2963, 0.6808, 0.4965], ["O", 0.2793, 0.7737, 0.3075], ["Ta", 0.5055, 0.9561, 0.7425], ["Al", 0.1607, 0.144, 0.6844], ["O", 0.7224, 0.7641, 0.8199], ["O", 0.491, 0.5954, 0.7346], ["Al", 0.2289, 0.616, 0.3287], ["O", 0.1799, 0.3008, 0.8374], ["Ta", 0.5224, 0.6947, 0.8355], ["O", 0.8205, 0.5866, 0.8489], ["O", 0.9872, 0.0633, 0.4308], ["O", 0.4652, 0.0549, 0.6978], ["O", 0.7052, 0.8942, 0.4352], ["O", 0.826, 0.9041, 0.7265], ["Ta", 0.2995, 0.3976, 0.6119], ["O", 0.341, 0.2203, 0.6818], ["O", 0.025, 0.4674, 0.5903], ["Ta", 0.1897, 0.5833, 0.5524], ["Al", 0.8449, 0.0303, 0.4662], ["Al", 0.0234, 0.852, 0.3099], ["Ta", 0.0969, 0.9336, 0.4335], ["Ta", 0.0094, 0.0695, 0.5921], ["O", 0.4012, 0.3397, 0.7799], ["Ta", 0.2577, 0.2709, 0.4985], ["O", 0.7124, 0.1875, 0.2658], ["O", 0.8922, 0.8488, 0.2757], ["Al", 0.7179, 0.2731, 0.6288], ["Al", 0.9252, 0.5393, 0.3311], ["O", 0.6029, 0.329, 0.3152], ["O", 0.5847, 0.3159, 0.2128], ["Ta", 0.3214, 0.9414, 0.2806], ["Ta", 0.3388, 0.4539, 0.3845], ["O", 0.4445, 0.3299, 0.4843], ["O", 0.8377, 0.4845, 0.2702], ["O", 0.7605, 0.2174, 0.6826], ["Ta", 0.8843, 0.482, 0.5544], ["O", 0.6103, 0.4106, 0.7054], ["O", 0.588, 0.8625, 0.785], ["O", 0.1888, 0.8366, 0.4328], ["O", 0.2941, 0.4217, 0.6881], ["Al", 0.867, 0.7489, 0.8277], ["O", 0.0549, 0.7653, 0.672], ["Ta", 0.7786, 0.9078, 0.2978], ["Al", 0.8874, 0.7972, 0.5339], ["O", 0.4825, 0.82, 0.6921], ["Al", 0.7596, 0.9111, 0.7844], ["Al", 0.2645, 0.73, 0.4385], ["O", 0.8647, 0.3465, 0.8231], ["O", 0.3532, 0.1357, 0.2462], ["N", 0.6809, 0.4686, 0.5578], ["O", 0.7016, 0.9353, 0.2412], ["O", 0.5449, 0.2268, 0.6153], ["O", 0.9051, 0.0699, 0.3267], ["O", 0.3477, 0.8759, 0.7779], ["O", 0.2725, 0.9967, 0.6194], ["Al", 0.7213, 0.8982, 0.5681], ["O", 0.6553, 0.1174, 0.7725], ["Al", 0.51, 0.0001, 0.3771], ["O", 0.3514, 0.6652, 0.8258], ["Ta", 0.7863, 0.2969, 0.4311], ["O", 0.9348, 0.2809, 0.4092], ["O", 0.834, 0.432, 0.3809], ["O", 0.9931, 0.8929, 0.8549], ["Al", 0.6187, 0.0166, 0.2673], ["Al", 0.4067, 0.1226, 0.6533], ["O", 0.1481, 0.9001, 0.2634], ["O", 0.4963, 0.4975, 0.629], ["O", 0.0376, 0.9219, 0.5679], ["O", 0.9872, 0.7065, 0.3401], ["Al", 0.6897, 0.3206, 0.2614], ["O", 0.1194, 0.1268, 0.7482], ["O", 0.7226, 0.7392, 0.5683], ["Ta", 0.0451, 0.1937, 0.7924], ["N", 0.5997, 0.1769, 0.4057], ["O", 0.7759, 0.1396, 0.477], ["O", 0.3484, 0.2803, 0.5689], ["O", 0.9187, 0.736, 0.7645], ["O", 0.307, 0.5823, 0.6216], ["Al", 0.3548, 0.3492, 0.8436], ["Ta", 0.4525, 0.4099, 0.7177], ["O", 0.2442, 0.377, 0.4479], ["N", 0.3932, 0.0476, 0.3424], ["N", 0.6042, 0.9429, 0.3359], ["Ta", 0.3704, 0.6296, 0.6918], ["Ta", 0.8159, 0.272, 0.7489], ["O", 0.2083, 0.7418, 0.5861], ["Ta", 0.9093, 0.5215, 0.809], ["O", 0.054, 0.4926, 0.3213], ["O", 0.4737, 0.5211, 0.8534], ["H", 0.8843, 0.5383, 0.2412], ["H", 0.4405, 0.2056, 0.2295], ["H", 0.5812, 0.3956, 0.2041], ["H", 0.2783, 0.1212, 0.2253], ["H", 0.0006, 0.9082, 0.8909], ["H", 0.3008, 0.1394, 0.8887], ["H", 0.6376, 0.8025, 0.9176], ["H", 0.4606, 0.25, 0.8952]]}, "definitions": "The barrier for holes is the channel's valence edge less the insulator's, and that for electrons is the insulator's conduction edge less the channel's. By our own rule, the glass's valence edge passes over one filled level for every 20 anions, which in oxides usually puts it 0.2 to 0.7 eV under the highest, and with nitrogen can put it further. Its conduction edge passes over up to as many empty levels that are spread over fewer than ten atoms.", "run_times": ["r²SCAN and HSE06 on the channel in our DFT code, 2 runs (3 to 12 atoms): 10 to 58 s each on 16 vCPUs (AMD EPYC).", "melt, quench and vibrations of the glass with PET-MAD, 6 runs (110 atoms): 1,590 to 1,681 s each on 4 vCPUs (AMD EPYC).", "r²SCAN relaxation of the glass in our DFT code, 6 runs (110 atoms): 153 to 321 s each on 16 vCPUs (AMD EPYC, Intel Xeon).", "levels of the glass in our DFT code, once with HSE06 and twice with dielectric-dependent PBE0, 6 runs (110 atoms): 190 to 351 s each on 16 vCPUs (AMD EPYC).", "melt and quench of the film with PET-MAD, 16 runs (140 atoms): 858 to 1,289 s each on 4 vCPUs (Intel Xeon).", "relaxation of the sheet on the film with PET-MAD and D3, 16 runs (176 atoms): 309 to 745 s each on 4 vCPUs (AMD EPYC, Intel Xeon).", "r²SCAN+rVV10 relaxation of the stack in our DFT code, 16 runs (176 atoms): 89 to 219 s each on 16 vCPUs (AMD EPYC, Intel Xeon)."]}